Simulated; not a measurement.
{"formula": "AgTe", "space_group": "Pnma", "property": "relaxed structure and ground state", "method": {"name": "PBE", "program": "VASP 6.6.1", "in_general": "The crystal is relaxed with density functional theory in VASP, a plane-wave PAW code, using PBE, a GGA functional, with spin. DFT starts from a learned potential's guess (PET-MAD or PET-OMat) where that lies near the starting structure, and from the starting structure too where the guess goes far. A few collinear magnetic orders are tried wherever a moment survives, and the relaxation keeps the starting symmetry unless such an order lowers it. All this is at 0 K, for perfectly ordered crystals, without zero-point energy, spin–orbit coupling, a Hubbard U or long-range dispersion forces. VASP gives the energies, forces and stresses, and our own optimiser moves the atoms and the cell, with the stress corrected for the finite cutoff.", "caveats": ["Spin–orbit coupling, which is left out, may narrow or close this gap. In our tests on 257 tellurides, pooled over methods from PBE and r²SCAN to hybrids and G₀W₀, it took 0.2 eV off the gap in the median, and up to 0.6."]}, "values": {"volume_Å3_per_atom": 27.32, "density_g_per_cm3": 7.16, "formation_energy_eV_per_atom": -0.044, "band_gap_eV": 0.35, "least_direct_gap_eV": 0.35, "magnetic_order": "none"}, "structure": {"cell": {"a": 20.195, "b": 8.97, "c": 4.827}, "sites": [["Ag", "4c", 0.0584, 0.25, 0.2187], ["Ag", "4c", 0.3385, 0.25, 0.2174], ["Ag", "8d", 0.0707, -0.0067, 0.5935], ["Te", "4c", 0.2401, 0.25, 0.8078], ["Te", "4c", 0.4805, 0.25, 0.7946], ["Te", "8d", 0.1565, 0.0211, 0.052]], "relaxed_in": "PBE", "starting_structure": "a measured one from the Crystallography Open Database", "before_relaxation": {"space_group": "Pnma", "cell": {"a": 20.1, "b": 8.882, "c": 4.614}, "sites": [["Ag", "4c", 0.0513, 0.25, 0.1669], ["Ag", "4c", 0.3442, 0.25, 0.2433], ["Ag", "8d", 0.0656, 0.0201, 0.6499], ["Te", "4c", 0.2368, 0.25, 0.851], ["Te", "4c", 0.4664, 0.25, 0.8417], ["Te", "8d", 0.1578, 0.0228, 0.0999]]}}, "measured": ["Measured at an unlisted temperature: a = 20.100 Å, b = 8.882 Å and c = 4.614 Å (Bindi et al., American Mineralogist 89, 1043, 2004; COD 9003495). The relaxed volume is 6.2% larger. In the measured cell, the relaxed fractional coordinates put the farthest atom 0.37 Å from its measured place. One Ag atom's 6 nearest Ag in the measured crystal lie at a mean of 3.22 Å, and in the relaxed one the same atoms lie at a mean of 3.42 Å. Either the calculation or the measurement may be at fault, since published coordinates are often much less sure than the cell."], "notes_on_the_results": {"notes": ["Relaxed AgTe: space group Pnma, 32 atoms in the primitive cell, 27.32 Å³ per atom, 7.16 g/cm³", "Neighbours: Ag1 has 4 Te (1 at 2.83, 1 at 2.93 and 2 at 2.96 Å) and 4 Ag (2 at 2.94 and 2 at 3.52 Å). Ag2 has 5 Te (3 at 2.80 to 2.92 and 2 at 3.47 to 3.52 Å) and 2 Ag at 2.91 Å [3 more Te at 4.00 to 4.03 Å]. Ag3 has 4 Te at 2.81 to 3.15 Å and 4 Ag (3 at 2.91 to 3.00 and 1 at 3.52 Å). Te1 has 2 Ag at 2.80 and 3.47 Å and 2 Te at 2.91 Å. Te2 has 7 Ag (6 at 2.81 to 2.98 and 1 at 3.52 Å). Te3 has 4 Ag at 2.82 to 3.15 Å and 1 Te at 2.91 Å.", "Formation energy: −0.044 eV per atom, from fcc Ag (space group Fm-3m) and trigonal Te (space group P3_121).", "Magnetism: no moments survive from a start with parallel spins.", "Band gap (PBE): 0.35 eV, direct, at Γ. The valence bands are as high at a point near k = (0, 0, 0.33), to within 0.01 eV. Spin–orbit coupling, which is left out, may narrow or close this gap. In our tests on 257 tellurides, pooled over methods from PBE and r²SCAN to hybrids and G₀W₀, it took 0.2 eV off the gap in the median, and up to 0.6. Here k is in the reciprocal axes of the conventional cell."]}, "run_times": {"this_calculation": ["The learned potential PET-MAD, first guess at the structure, which DFT may not use (32 atoms): 17 s on 4 vCPUs (Intel Xeon).", "VASP, PBE single point, 3 runs (32 atoms): from 4.5 min (8 k-points, spin-polarised, light settings) to 12 min (48 k-points) on 32 vCPUs, summing to 22 min.", "The learned potential PET-OMat, finite-difference Hessian to precondition DFT's relaxation (32 atoms): 10 s on 4 vCPUs (Intel Xeon).", "VASP, PBE relaxation (32 atoms, 12 k-points, 8 steps): 32 min on 32 vCPUs (Intel Xeon).", "VASP, PBE single point with band energies (32 atoms, 24 k-points, bands at 91 k-points): 25 min on 32 vCPUs (Intel Xeon).", "Together these used 42 vCPU-hours."]}}